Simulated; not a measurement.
{"formula": "GeTeSe", "space_group": "P2_1/m", "property": "one free layer's structure and bands, and the energy to peel it off the crystal", "method": {"name": "r²SCAN+rVV10, with HSE06 for the gap that is marked so", "program": "dft", "known_error": "In our tests its exfoliation energies lay within the wide scatter of measurements for three crystals and 35% under the one measurement for a fourth, the gaps of 11 monolayers were on average a fifth narrower than tunnelling spectra give on a substrate (which itself narrows them), and the ionisation energies of three dichalcogenides were within 0.15 eV of the usual values on a substrate, so that with the narrow gaps their affinities came out 0.4 to 0.6 eV too large, while wide-gap BN's ionisation energy was 1.5 eV too small. Those tests were all without HSE06."}, "notes": ["Those differ slightly, which adds to the error of any difference between the runs, and can by itself fail a check.", "The layer's other figures leave out spin–orbit coupling.", "The layer was relaxed with about 14 Å of vacuum between its images, keeping its symmetry, and wasn't tested for distortions or unstable vibrations. Its cell is converged to about 0.3% by its stress, with any steps made between relaxations in fixed cells.", "The space group and the ground state are the bulk crystal's, as are the sizes of the errors in the later notes, though their warnings about the method hold for the layer too.", "The remaining notes are on the crystal's structure and ground state.", "The ground state's two gaps alone don't show whether spin–orbit coupling has inverted the bands."], "caution": "Some of these results are doubtful; see the notes after them.", "values": {"exfoliation_energy_meV_per_Å2": 24.8, "exfoliation_energy_meV_per_atom": 130, "layer_band_gap_eV": 0.17, "layer_gap_is_direct": true, "layer_valence_top_at": "Γ", "layer_conduction_bottom_at": "Γ", "layer_band_gap_hse06_eV": 0.43, "layer_band_gap_with_spin_orbit_eV": 0.0, "layer_ionisation_energy_eV": 4.62, "layer_electron_affinity_eV": 4.45, "layer_magnetic_order": "none", "layer_thickness_between_outermost_nuclei_Å": 3.01, "layer_strain_when_freed_percent": {"least": -0.6, "greatest": -0.2}, "layer_spacing_in_the_crystal_Å": 5.13, "shortest_contact_between_layers_Å": 3.38}, "structure": {"free_layer": {"layer_group_in_its_standard_setting": "p2_1/m11", "cell": {"a": 3.888, "b": 8.026, "gamma": 90.0}, "columns": ["element", "x", "y", "height_Å"], "atoms": [["Ge", 0.25, 0.8641, -0.893], ["Ge", 0.75, 0.1359, 0.893], ["Te", 0.75, 0.5844, -0.803], ["Te", 0.25, 0.4156, 0.803], ["Se", 0.75, 0.0674, -1.507], ["Se", 0.25, 0.9326, 1.507]], "relaxed_in": "r²SCAN+rVV10"}, "bulk_crystal": {"cell": {"a": 6.132, "b": 3.897, "c": 6.969, "beta": 104.24}, "sites": [["Ge", "2e", 0.0153, 0.25, 0.209], ["Te", "2e", 0.6765, 0.25, 0.5243], ["Se", "2e", 0.2391, 0.25, 0.9495]], "relaxed_in": "r²SCAN+rVV10", "starting_structure": "a calculated one from the Alexandria database"}}, "ground_state": {"method": "r²SCAN+rVV10", "program": "dft", "energy_above_hull_meV_per_atom": 76, "magnetic_order": "none"}, "notes_on_the_results": {"notes": ["Where the edges lie is less sure than the gap, since other valleys may come close.", "In HSE06, by the DFT code, at the same positions and without spin–orbit coupling, the layer's gap is 0.43 eV, direct or nearly so. The crystal's gap in HSE06 is zero.", "In the DFT code's r²SCAN+rVV10, the layer's gap is none, or under 0.05 eV, with spin–orbit coupling and 0.17 eV without. The coupling may have inverted the bands, which wasn't tested.", "The shortest contact between the crystal's layers is Ge–Te, which may be partly a chemical bond, unlike those in the van der Waals crystals of our tests.", "The remaining notes are on the crystal's structure and ground state.", "The ground state's bands, in r²SCAN+rVV10, touch or overlap only slightly, and that functional can close a real gap."]}, "run_times": {"this_property": ["r²SCAN+rVV10 single point, 9 runs (6 atoms, 1,274 k-points): 10 to 26 s each on 16 vCPUs (AMD EPYC), summing to 2.6 min.", "r²SCAN+rVV10 single point, 3 runs (6 atoms, cell with vacuum): from 11 s (24 k-points) to 22 s (98 k-points) on 4 vCPUs (AMD EPYC), summing to 45 s.", "r²SCAN+rVV10 relaxation in a fixed cell, 4 runs (6 atoms, 98 k-points, cell with vacuum): from 11 s (4 steps) to 17 s (8 steps) on 16 vCPUs (AMD EPYC), summing to 52 s.", "r²SCAN+rVV10 single point with band energies, 2 runs (6 atoms, 32 k-points, bands at 90 k-points, cell with vacuum): 10 to 12 s each on 16 vCPUs (AMD EPYC).", "r²SCAN+rVV10 single point with band energies, 6 runs (6 atoms, 32 k-points, cell with vacuum): from 10 s to 14 s (both of those: bands at 10 k-points) on 4 vCPUs (AMD EPYC), summing to 76 s.", "HSE06 single point with band energies, 4 runs (6 atoms, 32 k-points, cell with vacuum): from 22 s to 25 s (both of those: bands at 5 k-points) on 32 vCPUs (AMD EPYC), summing to 94 s.", "HSE06 single point with band energies (6 atoms, 96 k-points, bands at 9 k-points): 2.0 min on 16 vCPUs (AMD EPYC).", "r²SCAN+rVV10+SOC single point with band energies (6 atoms, 24 k-points, bands at 12 k-points, cell with vacuum): 18 s on 16 vCPUs (AMD EPYC).", "Together these used 2.6 vCPU-hours."]}}